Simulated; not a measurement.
{"formula": "Rb2TeI6", "space_group": "Fm-3m", "property": "band gap under pressure", "method": {"name": "r²SCAN+rVV10, from cells of slightly less and more volume with the shape and atoms relaxed, at 0 K", "program": "dft", "known_error": "In our tests of r²SCAN on nine mostly stiff crystals without moments, the gap's dE/d ln V was on average 1.0 eV from the measured one and its dE/dP 7 meV per GPa, though a soft crystal's error per GPa can be many times that."}, "notes": ["The slopes leave out spin–orbit coupling, which can change them.", "The remaining notes are on the crystal's structure and ground state.", "The gap of a halide in r²SCAN+rVV10 is typically 25 to 35% too narrow, by our tests.", "With spin–orbit coupling a gap in r²SCAN+rVV10 is usually too narrow, so it needn't be nearer the real one than the gap without."], "caution": "The crystal's structure or ground state is in some doubt; see the notes after the results.", "structure": {"cell": {"a": 11.579}, "sites": [["Rb", "8c", 0.25, 0.25, 0.25], ["Te", "4a", 0, 0, 0], ["I", "24e", 0.2535, 0, 0]], "relaxed_in": "r²SCAN+rVV10", "starting_structure": "a calculated one from the Materials Cloud three-dimensional crystals database, as copied in the data set Massive Atomic Diversity"}, "values": {"gap_slope_with_pressure_meV_per_GPa": -142, "gap_slope_with_log_volume_eV": 2.07, "least_direct_gap_slope_with_log_volume_eV": 1.21, "hydrostatic_bulk_modulus_GPa": 14.5}, "ground_state": {"method": "r²SCAN+rVV10", "program": "dft", "energy_above_hull_meV_per_atom": 11, "band_gap_eV": 1.39, "band_gap_with_spin_orbit_eV": 1.17, "magnetic_order": "none"}, "notes_on_the_results": {"notes": ["With 2% less and more volume (steps of 0.02 in ln V), and the shape and atoms relaxed, the pressure changes by +0.31 and −0.27 GPa, which is a bulk modulus of 14.5 GPa.", "The r²SCAN+rVV10 gap changes by −41 meV when squeezed and by +41 meV when stretched, so dE/d ln V is 2.07 eV and dE/dP is −142.4 meV per GPa.", "The least direct gap changes by −24 meV when squeezed and by +25 meV when stretched, so its dE/d ln V is 1.21 eV and its dE/dP is −83.5 meV per GPa.", "The remaining notes are on the crystal's structure and ground state.", "The crystal lies 11 meV per atom above another structure of this formula, one built by analogy with a form of K₂TeI₆, in space group P2_1/c.", "Another structure of this formula, one from the Materials Project in space group P4/mnc, lies 9 meV per atom below the crystal."]}, "run_times": {"this_property": ["r²SCAN+rVV10 relaxation in a fixed cell, 3 runs (9 atoms, 5×5×5 k-mesh): from 7 s (2 steps) to 9 s (3 steps) on 16 vCPUs (AMD EPYC), summing to 24 s.", "r²SCAN+rVV10 single point with band energies, 3 runs (9 atoms, 3×3×3 k-mesh, bands at 9 k-points): 8 s each on 4 vCPUs (AMD EPYC), summing to 24 s.", "Together these used 8.0 vCPU-minutes."]}}